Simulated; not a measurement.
{"formula": "NiAlSi", "space_group": "Pnma", "property": "relaxed structure and formation energy", "method": {"name": "r²SCAN", "program": "dft", "known_error": "On alloys and other crystals with few anions or none in our tests, it missed measured formation enthalpies by 0.05 eV per atom and volumes by 1.5% on average. Its competing phases and elements may have used any of our builds. Put on one zero, their energies agreed within 0.13 meV per atom in nine of ten, but about one magnetic run in fifty ended in another state."}, "notes": ["A learned potential took the relaxation's first steps, and DFT finished it. No distortion of lower symmetry was looked for, except any that an order of spins or orbitals brings, so the crystal may be unstable against one.", "The hull is built from a list of measured and predicted phases of these elements, in the same method. Most of those were relaxed by a learned potential and then loosely by DFT, which in a few left the potential's cell as it was.", "In our tests the cohesive energies of 22 transition metals missed by 0.4 eV per atom on average, and a compound carries its elements' errors in proportion.", "The states at the Fermi level are averaged over about 0.1 eV.", "The formation energy is relative to ferromagnetic fcc Ni, fcc Al and diamond Si."], "values": {"formation_energy_eV_per_atom": -0.499, "energy_above_hull_meV_per_atom": 29, "cohesive_energy_eV_per_atom": 4.8, "band_gap_eV": 0.0, "states_at_fermi_level_per_eV_per_atom": 0.3, "unenhanced_sommerfeld_coefficient_mJ_per_K2_per_mol_of_atoms": 0.71, "density_g_per_cm3": 4.58, "volume_Å3_per_atom": 13.76, "magnetic_order": "none", "dimensions_of_bonding": 3, "is_polar": false, "nearest_neighbours_Å": {"Ni–Si": 2.31, "Ni–Al": 2.37}, "neighbours": {"Ni": "4 Si (1 at 2.31, 2 at 2.35 and 1 at 2.40 Å) and 4 Al (1 at 2.37, 2 at 2.40 and 1 at 2.44 Å)", "Al": "4 Ni (1 at 2.37, 2 at 2.40 and 1 at 2.44 Å), 4 Si (3 at 2.72 and 1 at 2.74 Å) and 2 Al at 2.76 Å", "Si": "4 Ni (1 at 2.31, 2 at 2.35 and 1 at 2.40 Å) and 4 Al (3 at 2.72 and 1 at 2.74 Å)"}, "shortest_distances_of_other_pairs_Å": {"Si–Si": 2.8, "Ni–Ni": 3.73}, "lowest_mixture_of_other_formulas": [{"formula": "Ni4Al3Si5", "space_group": "P-43m", "share_of_atoms": 0.667, "formation_energy_eV_per_atom": -0.512, "structure_is_from": "our own calculations"}, {"formula": "Ni2Al3", "space_group": "P-3m1", "share_of_atoms": 0.278, "formation_energy_eV_per_atom": -0.64, "structure_is_from": "the Materials Project"}, {"formula": "Si", "share_of_atoms": 0.056}], "energy_above_that_mixture_meV_per_atom": 20}, "structure": {"cell": {"a": 7.802, "b": 3.871, "c": 5.466}, "sites": [["Ni", "4c", 0.1216, 0.25, 0.2337], ["Al", "4c", 0.3743, 0.25, 0.9931], ["Si", "4c", 0.3706, 0.25, 0.4912]], "relaxed_in": "r²SCAN", "before_relaxation": {"source": "a calculated one from the Alexandria database", "space_group": "Pnma", "cell": {"a": 7.937, "b": 3.932, "c": 5.424}, "sites": [["Ni", "4c", 0.1201, 0.25, 0.2311], ["Al", "4c", 0.375, 0.25, 0.9929], ["Si", "4c", 0.3676, 0.25, 0.4901]]}}, "notes_on_the_results": {"notes": ["The crystal lies 29 meV per atom above another structure of this formula, one from Alexandria in space group F-43m. That structure has a formation energy of −0.528 eV per atom and 13.7 Å³ per atom, and is listed with 3 atoms in its primitive cell. On its own mesh of k-points, that structure's gap is zero in r²SCAN.", "No lower state came from starting with parallel spins."]}, "run_times": {"relaxation_and_ground_state": ["The learned potential PET-OMat, first guess at the structure, which DFT may not use (12 atoms): 8 s on 4 vCPUs (AMD EPYC).", "r²SCAN single point, 4 runs (12 atoms): from 9 s (48 k-points, spin-polarised) to 16 s (210 k-points, spin-polarised, light settings) on 4 vCPUs, summing to 50 s.", "r²SCAN single point (12 atoms, 560 k-points): 6 s on 16 vCPUs (AMD EPYC).", "r²SCAN relaxation, 2 runs (12 atoms, 5 steps): 9 s (240 k-points) and 12 s (560 k-points) on 16 vCPUs (AMD EPYC).", "r²SCAN single point with band energies (12 atoms, 280 k-points, bands at 250 k-points): 9 s on 16 vCPUs (AMD EPYC).", "Together these used 13 vCPU-minutes."]}}